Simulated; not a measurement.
{"series": "Protons in whole cells of amorphous In–Ga–Zn oxides with In:Zn = 3:1", "what_changes": "Ga's share of the cations, and the rate of cooling where the members' names differ in it", "about": "These values are gathered from the members' own records, and the series may have further members that aren't given here. A pair of members is compared in the methods that have both. The methods disagree on it if two put it in opposite orders, each by more than any stated margin, and it's otherwise too close to tell if one is within that margin. Signs are counted likewise. A percentage is null where the mean size is within the margin. Agreement between methods doesn't show that they're right.", "quantities": [{"quantity": "the mean over cells of the level (+1/−1) between a cell's lowest forms, with H⁻ alone at −1, from the conduction edge, in eV", "methods_and_checks": ["Plane-wave PAW DFT, in periodic amorphous cells of about 72 metal atoms that a learned potential quenched and r²SCAN relaxed. r²SCAN found the structures, and the hybrids are single points there. DD-PBE0 has 1/ε∞ of exact exchange, and HISS is a double range-separated hybrid. \"HSE06, relaxed\" is no single point, but has each structure converged again in HSE06. The hybrids ran only at each cell's weightiest sites and saddles, of which there are mostly 10 to 25. The film wasn't annealed about the proton. At −1, H may be H⁻ on metal, or a hydroxyl beside two electrons that metals trap, which in In–Ga–Zn oxides is usually the lower. The methods share their cells, so they can agree on a difference that is only the cells' scatter, and the margin is only about one standard error of a difference. A formation energy has the Fermi level at the same method's conduction edge, with the atoms at rest, counts O from ½O₂ and H from ½H₂, and has Kumagai and Oba's correction for a charge's images, as the mean over the cell's converged structures at that charge. The level is the Fermi level at which the lowest forms that were found at the two charges tie, wherever they lie in the cell. It's counted from that edge, so one in the gap is negative. We found no measured thermodynamic level or formation energy of this defect in an amorphous film, so those and their trends with composition are unchecked. r²SCAN and HSE06 make H a shallow donor in crystalline ZnO, In₂O₃ and β-Ga₂O₃, as H or muonium is observed to be, while DD-PBE0 and HISS put its (+1/−1) level 0.3 eV under β-Ga₂O₃'s conduction edge. In dense amorphous InGaZnO₄ each method makes the lowest H⁺ stabler than the lowest H⁻ up to the conduction edge, in all eight cells, and in HSE06 no neutral atom was stable at any of 58 sites, as measured carriers and muons imply. A hydroxyl beside two trapped electrons, which was searched after that check, is stabler than the cell's lowest H⁺ at the edge in one of them in DD-PBE0 and HISS, and in none in r²SCAN or HSE06. With no bar set, H⁻'s filled level there (at the 50 or so sites where it stood out from the valence band) was on average 27% shallower in HSE06 than a measured state that grows with H but may be OH's, and 3 to 6% deeper in HISS and DD-PBE0. Five of hydrogen's harmonic wavenumbers in crystalline ZnO and In₂O₃ were 5.3% from measured ones in r²SCAN (root mean square, with the stretches' anharmonicity taken out), which just misses our bar of 5%. HSE06's gap of amorphous InGaZnO₄ is 21% under measured ones, and DD-PBE0's and HISS's are 8 to 9% over."], "members": [{"member": "In:Ga:Zn = 3:1:1, cooled at 10 K/ps", "note": "8 cells have it, and the standard error is about 0.04.", "r²SCAN": 1.3, "HSE06": 1.15, "DD-PBE0": 0.81, "HISS": 0.78, "HSE06, relaxed": 1.11}, {"member": "In:Ga:Zn = 3:2:1, cooled at 10 K/ps", "note": "8 cells have it, and the standard error is about 0.05.", "r²SCAN": 1.09, "HSE06": 0.96, "DD-PBE0": 0.59, "HISS": 0.59, "HSE06, relaxed": 0.91}], "agreement": {"margin": 0.06, "all methods": {"on_each_member's_sign": {"agree": 2, "disagree": 0}, "on_each_pair's_order": {"agree": 1, "disagree": 0}}, "HSE06 against r²SCAN": {"on_each_member's_sign": {"agree": 2, "disagree": 0}, "on_each_pair's_order": {"agree": 1, "disagree": 0}, "mean_difference": -0.14, "mean_absolute_difference_as_percent_of_the_mean_size": 11.7, "mean_absolute_difference_in_changes_between_members_as_percent_of_their_mean_size": 9.5}, "DD-PBE0 against r²SCAN": {"on_each_member's_sign": {"agree": 2, "disagree": 0}, "on_each_pair's_order": {"agree": 1, "disagree": 0}, "mean_difference": -0.495, "mean_absolute_difference_as_percent_of_the_mean_size": 41.4, "mean_absolute_difference_in_changes_between_members_as_percent_of_their_mean_size": 4.8}, "HISS against r²SCAN": {"on_each_member's_sign": {"agree": 2, "disagree": 0}, "on_each_pair's_order": {"agree": 1, "disagree": 0}, "mean_difference": -0.51, "mean_absolute_difference_as_percent_of_the_mean_size": 42.7, "mean_absolute_difference_in_changes_between_members_as_percent_of_their_mean_size": 9.5}, "HSE06, relaxed against r²SCAN": {"on_each_member's_sign": {"agree": 2, "disagree": 0}, "on_each_pair's_order": {"agree": 1, "disagree": 0}, "mean_difference": -0.185, "mean_absolute_difference_as_percent_of_the_mean_size": 15.5, "mean_absolute_difference_in_changes_between_members_as_percent_of_their_mean_size": 4.8}}}, {"quantity": "the mean over cells of the level (+1/−1) between a cell's lowest forms, with the lower of H⁻ and a hydroxyl beside two trapped electrons, from the conduction edge, in eV", "methods_and_checks": ["Plane-wave PAW DFT, in periodic amorphous cells of about 72 metal atoms that a learned potential quenched and r²SCAN relaxed. r²SCAN found the structures, and the hybrids are single points there. DD-PBE0 has 1/ε∞ of exact exchange, and HISS is a double range-separated hybrid. \"HSE06, relaxed\" is no single point, but has each structure converged again in HSE06. The hybrids ran only at each cell's weightiest sites and saddles, of which there are mostly 10 to 25. The film wasn't annealed about the proton. At −1, H may be H⁻ on metal, or a hydroxyl beside two electrons that metals trap, which in In–Ga–Zn oxides is usually the lower. The methods share their cells, so they can agree on a difference that is only the cells' scatter, and the margin is only about one standard error of a difference. A formation energy has the Fermi level at the same method's conduction edge, with the atoms at rest, counts O from ½O₂ and H from ½H₂, and has Kumagai and Oba's correction for a charge's images, as the mean over the cell's converged structures at that charge. The level is the Fermi level at which the lowest forms that were found at the two charges tie, wherever they lie in the cell. It's counted from that edge, so one in the gap is negative. At −1, H was also searched throughout the cell as a hydroxyl beside two electrons that metals trap, mostly by drawing two metals together as the O between them made way. That search was at (¼, ¼, ¼), and passed over any form whose undoing left the glass itself lower. Each such form has its own correction for images. It had no hops, so how fast it arises is unknown. We found no measured thermodynamic level or formation energy of this defect in an amorphous film, so those and their trends with composition are unchecked. r²SCAN and HSE06 make H a shallow donor in crystalline ZnO, In₂O₃ and β-Ga₂O₃, as H or muonium is observed to be, while DD-PBE0 and HISS put its (+1/−1) level 0.3 eV under β-Ga₂O₃'s conduction edge. In dense amorphous InGaZnO₄ each method makes the lowest H⁺ stabler than the lowest H⁻ up to the conduction edge, in all eight cells, and in HSE06 no neutral atom was stable at any of 58 sites, as measured carriers and muons imply. A hydroxyl beside two trapped electrons, which was searched after that check, is stabler than the cell's lowest H⁺ at the edge in one of them in DD-PBE0 and HISS, and in none in r²SCAN or HSE06. With no bar set, H⁻'s filled level there (at the 50 or so sites where it stood out from the valence band) was on average 27% shallower in HSE06 than a measured state that grows with H but may be OH's, and 3 to 6% deeper in HISS and DD-PBE0. Five of hydrogen's harmonic wavenumbers in crystalline ZnO and In₂O₃ were 5.3% from measured ones in r²SCAN (root mean square, with the stretches' anharmonicity taken out), which just misses our bar of 5%. HSE06's gap of amorphous InGaZnO₄ is 21% under measured ones, and DD-PBE0's and HISS's are 8 to 9% over."], "members": [{"member": "In:Ga:Zn = 3:1:1, cooled at 10 K/ps", "note": "8 cells have it, and the standard error is about 0.05. In 6 of those cells it rests on a trap that is shallow in r²SCAN, and half or more of such forms ionised in a larger cell.", "r²SCAN": 0.92, "HSE06": 0.74, "DD-PBE0": 0.42, "HISS": 0.46, "HSE06, relaxed": 0.69}, {"member": "In:Ga:Zn = 3:2:1, cooled at 10 K/ps", "note": "8 cells have it, and the standard error is about 0.06. In 3 of those cells it rests on a trap that is shallow in r²SCAN, and half or more of such forms ionised in a larger cell.", "r²SCAN": 0.78, "HSE06": 0.61, "DD-PBE0": 0.25, "HISS": 0.31, "HSE06, relaxed": 0.56}], "agreement": {"margin": 0.08, "all methods": {"on_each_member's_sign": {"agree": 2, "disagree": 0}, "on_each_pair's_order": {"agree": 1, "disagree": 0}}, "HSE06 against r²SCAN": {"on_each_member's_sign": {"agree": 2, "disagree": 0}, "on_each_pair's_order": {"agree": 1, "disagree": 0}, "mean_difference": -0.175, "mean_absolute_difference_as_percent_of_the_mean_size": 20.6, "mean_absolute_difference_in_changes_between_members_as_percent_of_their_mean_size": 7.1}, "DD-PBE0 against r²SCAN": {"on_each_member's_sign": {"agree": 2, "disagree": 0}, "on_each_pair's_order": {"agree": 1, "disagree": 0}, "mean_difference": -0.515, "mean_absolute_difference_as_percent_of_the_mean_size": 60.6, "mean_absolute_difference_in_changes_between_members_as_percent_of_their_mean_size": 21.4}, "HISS against r²SCAN": {"on_each_member's_sign": {"agree": 2, "disagree": 0}, "on_each_pair's_order": {"agree": 1, "disagree": 0}, "mean_difference": -0.465, "mean_absolute_difference_as_percent_of_the_mean_size": 54.7, "mean_absolute_difference_in_changes_between_members_as_percent_of_their_mean_size": 7.1}, "HSE06, relaxed against r²SCAN": {"on_each_member's_sign": {"agree": 2, "disagree": 0}, "on_each_pair's_order": {"agree": 1, "disagree": 0}, "mean_difference": -0.225, "mean_absolute_difference_as_percent_of_the_mean_size": 26.5, "mean_absolute_difference_in_changes_between_members_as_percent_of_their_mean_size": 7.1}}}, {"quantity": "the mean over cells of a cell's lowest formation energy at charge +1, with the Fermi level at the conduction edge, in eV", "methods_and_checks": ["Plane-wave PAW DFT, in periodic amorphous cells of about 72 metal atoms that a learned potential quenched and r²SCAN relaxed. r²SCAN found the structures, and the hybrids are single points there. DD-PBE0 has 1/ε∞ of exact exchange, and HISS is a double range-separated hybrid. \"HSE06, relaxed\" is no single point, but has each structure converged again in HSE06. The hybrids ran only at each cell's weightiest sites and saddles, of which there are mostly 10 to 25. The film wasn't annealed about the proton. At −1, H may be H⁻ on metal, or a hydroxyl beside two electrons that metals trap, which in In–Ga–Zn oxides is usually the lower. The methods share their cells, so they can agree on a difference that is only the cells' scatter, and the margin is only about one standard error of a difference. A formation energy has the Fermi level at the same method's conduction edge, with the atoms at rest, counts O from ½O₂ and H from ½H₂, and has Kumagai and Oba's correction for a charge's images, as the mean over the cell's converged structures at that charge. The level is the Fermi level at which the lowest forms that were found at the two charges tie, wherever they lie in the cell. It's counted from that edge, so one in the gap is negative. We found no measured thermodynamic level or formation energy of this defect in an amorphous film, so those and their trends with composition are unchecked. r²SCAN and HSE06 make H a shallow donor in crystalline ZnO, In₂O₃ and β-Ga₂O₃, as H or muonium is observed to be, while DD-PBE0 and HISS put its (+1/−1) level 0.3 eV under β-Ga₂O₃'s conduction edge. In dense amorphous InGaZnO₄ each method makes the lowest H⁺ stabler than the lowest H⁻ up to the conduction edge, in all eight cells, and in HSE06 no neutral atom was stable at any of 58 sites, as measured carriers and muons imply. A hydroxyl beside two trapped electrons, which was searched after that check, is stabler than the cell's lowest H⁺ at the edge in one of them in DD-PBE0 and HISS, and in none in r²SCAN or HSE06. With no bar set, H⁻'s filled level there (at the 50 or so sites where it stood out from the valence band) was on average 27% shallower in HSE06 than a measured state that grows with H but may be OH's, and 3 to 6% deeper in HISS and DD-PBE0. Five of hydrogen's harmonic wavenumbers in crystalline ZnO and In₂O₃ were 5.3% from measured ones in r²SCAN (root mean square, with the stretches' anharmonicity taken out), which just misses our bar of 5%. HSE06's gap of amorphous InGaZnO₄ is 21% under measured ones, and DD-PBE0's and HISS's are 8 to 9% over."], "members": [{"member": "In:Ga:Zn = 3:1:1, cooled at 10 K/ps", "note": "8 cells have it, and the standard error is about 0.05.", "r²SCAN": -1.48, "HSE06": -1.34, "DD-PBE0": -1.0, "HISS": -1.03, "HSE06, relaxed": -1.3}, {"member": "In:Ga:Zn = 3:2:1, cooled at 10 K/ps", "note": "8 cells have it, and the standard error is about 0.05.", "r²SCAN": -1.25, "HSE06": -1.14, "DD-PBE0": -0.78, "HISS": -0.87, "HSE06, relaxed": -1.09}], "agreement": {"margin": 0.08, "all methods": {"on_each_member's_sign": {"agree": 2, "disagree": 0}, "on_each_pair's_order": {"agree": 1, "disagree": 0}}, "HSE06 against r²SCAN": {"on_each_member's_sign": {"agree": 2, "disagree": 0}, "on_each_pair's_order": {"agree": 1, "disagree": 0}, "mean_difference": 0.125, "mean_absolute_difference_as_percent_of_the_mean_size": 9.2, "mean_absolute_difference_in_changes_between_members_as_percent_of_their_mean_size": 13.0}, "DD-PBE0 against r²SCAN": {"on_each_member's_sign": {"agree": 2, "disagree": 0}, "on_each_pair's_order": {"agree": 1, "disagree": 0}, "mean_difference": 0.475, "mean_absolute_difference_as_percent_of_the_mean_size": 34.8, "mean_absolute_difference_in_changes_between_members_as_percent_of_their_mean_size": 4.3}, "HISS against r²SCAN": {"on_each_member's_sign": {"agree": 2, "disagree": 0}, "on_each_pair's_order": {"agree": 1, "disagree": 0}, "mean_difference": 0.415, "mean_absolute_difference_as_percent_of_the_mean_size": 30.4, "mean_absolute_difference_in_changes_between_members_as_percent_of_their_mean_size": 30.4}, "HSE06, relaxed against r²SCAN": {"on_each_member's_sign": {"agree": 2, "disagree": 0}, "on_each_pair's_order": {"agree": 1, "disagree": 0}, "mean_difference": 0.17, "mean_absolute_difference_as_percent_of_the_mean_size": 12.5, "mean_absolute_difference_in_changes_between_members_as_percent_of_their_mean_size": 8.7}}}, {"quantity": "the mean over cells of a cell's lowest formation energy at charge −1 as H⁻, with the Fermi level at the conduction edge, in eV", "methods_and_checks": ["Plane-wave PAW DFT, in periodic amorphous cells of about 72 metal atoms that a learned potential quenched and r²SCAN relaxed. r²SCAN found the structures, and the hybrids are single points there. DD-PBE0 has 1/ε∞ of exact exchange, and HISS is a double range-separated hybrid. \"HSE06, relaxed\" is no single point, but has each structure converged again in HSE06. The hybrids ran only at each cell's weightiest sites and saddles, of which there are mostly 10 to 25. The film wasn't annealed about the proton. At −1, H may be H⁻ on metal, or a hydroxyl beside two electrons that metals trap, which in In–Ga–Zn oxides is usually the lower. The methods share their cells, so they can agree on a difference that is only the cells' scatter, and the margin is only about one standard error of a difference. A formation energy has the Fermi level at the same method's conduction edge, with the atoms at rest, counts O from ½O₂ and H from ½H₂, and has Kumagai and Oba's correction for a charge's images, as the mean over the cell's converged structures at that charge. The level is the Fermi level at which the lowest forms that were found at the two charges tie, wherever they lie in the cell. It's counted from that edge, so one in the gap is negative. We found no measured thermodynamic level or formation energy of this defect in an amorphous film, so those and their trends with composition are unchecked. r²SCAN and HSE06 make H a shallow donor in crystalline ZnO, In₂O₃ and β-Ga₂O₃, as H or muonium is observed to be, while DD-PBE0 and HISS put its (+1/−1) level 0.3 eV under β-Ga₂O₃'s conduction edge. In dense amorphous InGaZnO₄ each method makes the lowest H⁺ stabler than the lowest H⁻ up to the conduction edge, in all eight cells, and in HSE06 no neutral atom was stable at any of 58 sites, as measured carriers and muons imply. A hydroxyl beside two trapped electrons, which was searched after that check, is stabler than the cell's lowest H⁺ at the edge in one of them in DD-PBE0 and HISS, and in none in r²SCAN or HSE06. With no bar set, H⁻'s filled level there (at the 50 or so sites where it stood out from the valence band) was on average 27% shallower in HSE06 than a measured state that grows with H but may be OH's, and 3 to 6% deeper in HISS and DD-PBE0. Five of hydrogen's harmonic wavenumbers in crystalline ZnO and In₂O₃ were 5.3% from measured ones in r²SCAN (root mean square, with the stretches' anharmonicity taken out), which just misses our bar of 5%. HSE06's gap of amorphous InGaZnO₄ is 21% under measured ones, and DD-PBE0's and HISS's are 8 to 9% over."], "members": [{"member": "In:Ga:Zn = 3:1:1, cooled at 10 K/ps", "note": "8 cells have it, and the standard error is about 0.05.", "r²SCAN": 1.12, "HSE06": 0.97, "DD-PBE0": 0.62, "HISS": 0.53, "HSE06, relaxed": 0.93}, {"member": "In:Ga:Zn = 3:2:1, cooled at 10 K/ps", "note": "8 cells have it, and the standard error is about 0.07.", "r²SCAN": 0.93, "HSE06": 0.77, "DD-PBE0": 0.39, "HISS": 0.32, "HSE06, relaxed": 0.73}], "agreement": {"margin": 0.1, "all methods": {"on_each_member's_sign": {"agree": 2, "disagree": 0}, "on_each_pair's_order": {"agree": 1, "disagree": 0}}, "HSE06 against r²SCAN": {"on_each_member's_sign": {"agree": 2, "disagree": 0}, "on_each_pair's_order": {"agree": 1, "disagree": 0}, "mean_difference": -0.155, "mean_absolute_difference_as_percent_of_the_mean_size": 15.1, "mean_absolute_difference_in_changes_between_members_as_percent_of_their_mean_size": 5.3}, "DD-PBE0 against r²SCAN": {"on_each_member's_sign": {"agree": 2, "disagree": 0}, "on_each_pair's_order": {"agree": 1, "disagree": 0}, "mean_difference": -0.52, "mean_absolute_difference_as_percent_of_the_mean_size": 50.7, "mean_absolute_difference_in_changes_between_members_as_percent_of_their_mean_size": 21.1}, "HISS against r²SCAN": {"on_each_member's_sign": {"agree": 2, "disagree": 0}, "on_each_pair's_order": {"agree": 1, "disagree": 0}, "mean_difference": -0.6, "mean_absolute_difference_as_percent_of_the_mean_size": 58.5, "mean_absolute_difference_in_changes_between_members_as_percent_of_their_mean_size": 10.5}, "HSE06, relaxed against r²SCAN": {"on_each_member's_sign": {"agree": 2, "disagree": 0}, "on_each_pair's_order": {"agree": 1, "disagree": 0}, "mean_difference": -0.195, "mean_absolute_difference_as_percent_of_the_mean_size": 19.0, "mean_absolute_difference_in_changes_between_members_as_percent_of_their_mean_size": 5.3}}}, {"quantity": "the mean over cells of the long-range barrier at charge +1, in eV", "methods_and_checks": ["Plane-wave PAW DFT, in periodic amorphous cells of about 72 metal atoms that a learned potential quenched and r²SCAN relaxed. r²SCAN found the structures, and the hybrids are single points there. DD-PBE0 has 1/ε∞ of exact exchange, and HISS is a double range-separated hybrid. \"HSE06, relaxed\" is no single point, but has each structure converged again in HSE06. The hybrids ran only at each cell's weightiest sites and saddles, of which there are mostly 10 to 25. The film wasn't annealed about the proton. At −1, H may be H⁻ on metal, or a hydroxyl beside two electrons that metals trap, which in In–Ga–Zn oxides is usually the lower. The methods share their cells, so they can agree on a difference that is only the cells' scatter, and the margin is only about one standard error of a difference. D is the diffusivity of one defect of charge +1 on a cell's network of hops, and the barrier is that of the lowest way across it. D at the edge is for the Fermi level at the conduction edge, if the proton freely becomes the cell's lowest hydride or, where that was searched, its lowest hydroxyl beside two trapped electrons, which are assumed not to move. It counts H's own three modes in each. A hydride can in fact hop, which may raise it by several decades where the (+1/−1) level is in the gap, while a lower form at −1 would lower it. For H⁺ in crystalline In₂O₃, HSE06's diffusivity at 450 °C was 6 times the measured one, within our bar of 30 times, but its activation energy was 44% (0.21 eV) too high, which misses our bar of 25%. In amorphous InGaZnO₄, HSE06's diffusivity (a geometric mean of eight cells) was off from four measured ones by a factor of 12 (from the logarithms' root mean square), within the bar of 30, being about 12 times too low at 100 °C and 19 times too high at 400. Its activation energy was 54% (0.44 eV) over the slope through those four, which misses the bar of 25%, and the other methods' were 46 to 68% over. The search was widened after the first comparison, in which HSE06 had a factor of 14 and 61%. The four are from one study, by way of a later paper's figure, of films rich in H whose ratio we took to be 1:1:1, and don't lie on one line: deuterium's slope up to 200 °C is 0.89 eV, and H's from 300 °C is 1.29. In crystalline ZnO, where we set no bar as measured slopes disagree, HSE06's diffusivity at 300 °C was about 85 times two measured ones, which traps may lower. Models of films' anneals and transistors' drift that were built on like calculations have missed their tests against measurements."], "members": [{"member": "In:Ga:Zn = 3:1:1, cooled at 10 K/ps", "note": "8 cells have it, and the standard error is about 0.04.", "r²SCAN": 1.31, "HSE06": 1.32, "DD-PBE0": 1.33, "HISS": 1.36, "HSE06, relaxed": 1.32}, {"member": "In:Ga:Zn = 3:2:1, cooled at 10 K/ps", "note": "8 cells have it, and the standard error is about 0.06.", "r²SCAN": 1.19, "HSE06": 1.25, "DD-PBE0": 1.26, "HISS": 1.39, "HSE06, relaxed": 1.25}], "agreement": {"margin": 0.08, "all methods": {"on_each_member's_sign": {"agree": 2, "disagree": 0}, "on_each_pair's_order": {"agree": 0, "disagree": 0, "too_close_to_tell": 1}}, "HSE06 against r²SCAN": {"on_each_member's_sign": {"agree": 2, "disagree": 0}, "on_each_pair's_order": {"agree": 0, "disagree": 0, "too_close_to_tell": 1}, "mean_difference": 0.035, "mean_absolute_difference_as_percent_of_the_mean_size": 2.8, "mean_absolute_difference_in_changes_between_members_as_percent_of_their_mean_size": 41.7}, "DD-PBE0 against r²SCAN": {"on_each_member's_sign": {"agree": 2, "disagree": 0}, "on_each_pair's_order": {"agree": 0, "disagree": 0, "too_close_to_tell": 1}, "mean_difference": 0.045, "mean_absolute_difference_as_percent_of_the_mean_size": 3.6, "mean_absolute_difference_in_changes_between_members_as_percent_of_their_mean_size": 41.7}, "HISS against r²SCAN": {"on_each_member's_sign": {"agree": 2, "disagree": 0}, "on_each_pair's_order": {"agree": 0, "disagree": 0, "too_close_to_tell": 1}, "mean_difference": 0.125, "mean_absolute_difference_as_percent_of_the_mean_size": 10.0, "mean_absolute_difference_in_changes_between_members_as_percent_of_their_mean_size": 125.0}, "HSE06, relaxed against r²SCAN": {"on_each_member's_sign": {"agree": 2, "disagree": 0}, "on_each_pair's_order": {"agree": 0, "disagree": 0, "too_close_to_tell": 1}, "mean_difference": 0.035, "mean_absolute_difference_as_percent_of_the_mean_size": 2.8, "mean_absolute_difference_in_changes_between_members_as_percent_of_their_mean_size": 41.7}}}, {"quantity": "the mean over cells of the formation energy at charge +1 at the top of the lowest way of hops across a cell, with the Fermi level at the conduction edge, in eV", "methods_and_checks": ["Plane-wave PAW DFT, in periodic amorphous cells of about 72 metal atoms that a learned potential quenched and r²SCAN relaxed. r²SCAN found the structures, and the hybrids are single points there. DD-PBE0 has 1/ε∞ of exact exchange, and HISS is a double range-separated hybrid. \"HSE06, relaxed\" is no single point, but has each structure converged again in HSE06. The hybrids ran only at each cell's weightiest sites and saddles, of which there are mostly 10 to 25. The film wasn't annealed about the proton. At −1, H may be H⁻ on metal, or a hydroxyl beside two electrons that metals trap, which in In–Ga–Zn oxides is usually the lower. The methods share their cells, so they can agree on a difference that is only the cells' scatter, and the margin is only about one standard error of a difference. A formation energy has the Fermi level at the same method's conduction edge, with the atoms at rest, counts O from ½O₂ and H from ½H₂, and has Kumagai and Oba's correction for a charge's images, as the mean over the cell's converged structures at that charge. The level is the Fermi level at which the lowest forms that were found at the two charges tie, wherever they lie in the cell. It's counted from that edge, so one in the gap is negative. For H⁺ in crystalline In₂O₃, HSE06's diffusivity at 450 °C was 6 times the measured one, within our bar of 30 times, but its activation energy was 44% (0.21 eV) too high, which misses our bar of 25%. In amorphous InGaZnO₄, HSE06's diffusivity (a geometric mean of eight cells) was off from four measured ones by a factor of 12 (from the logarithms' root mean square), within the bar of 30, being about 12 times too low at 100 °C and 19 times too high at 400. Its activation energy was 54% (0.44 eV) over the slope through those four, which misses the bar of 25%, and the other methods' were 46 to 68% over. The search was widened after the first comparison, in which HSE06 had a factor of 14 and 61%. The four are from one study, by way of a later paper's figure, of films rich in H whose ratio we took to be 1:1:1, and don't lie on one line: deuterium's slope up to 200 °C is 0.89 eV, and H's from 300 °C is 1.29. In crystalline ZnO, where we set no bar as measured slopes disagree, HSE06's diffusivity at 300 °C was about 85 times two measured ones, which traps may lower. Models of films' anneals and transistors' drift that were built on like calculations have missed their tests against measurements."], "members": [{"member": "In:Ga:Zn = 3:1:1, cooled at 10 K/ps", "note": "8 cells have it, and the standard error is about 0.05.", "r²SCAN": -0.18, "HSE06": -0.01, "DD-PBE0": 0.32, "HISS": 0.33, "HSE06, relaxed": 0.03}, {"member": "In:Ga:Zn = 3:2:1, cooled at 10 K/ps", "note": "8 cells have it, and the standard error is about 0.03.", "r²SCAN": -0.07, "HSE06": 0.11, "DD-PBE0": 0.48, "HISS": 0.52, "HSE06, relaxed": 0.16}], "agreement": {"margin": 0.06, "all methods": {"on_each_member's_sign": {"agree": 0, "disagree": 2}, "on_each_pair's_order": {"agree": 1, "disagree": 0}}, "HSE06 against r²SCAN": {"on_each_member's_sign": {"agree": 0, "disagree": 1, "too_close_to_tell": 1}, "on_each_pair's_order": {"agree": 1, "disagree": 0}, "mean_difference": 0.175, "mean_absolute_difference_as_percent_of_the_mean_size": 140.0, "mean_absolute_difference_in_changes_between_members_as_percent_of_their_mean_size": 9.1}, "DD-PBE0 against r²SCAN": {"on_each_member's_sign": {"agree": 0, "disagree": 2}, "on_each_pair's_order": {"agree": 1, "disagree": 0}, "mean_difference": 0.525, "mean_absolute_difference_as_percent_of_the_mean_size": 420.0, "mean_absolute_difference_in_changes_between_members_as_percent_of_their_mean_size": 45.5}, "HISS against r²SCAN": {"on_each_member's_sign": {"agree": 0, "disagree": 2}, "on_each_pair's_order": {"agree": 1, "disagree": 0}, "mean_difference": 0.55, "mean_absolute_difference_as_percent_of_the_mean_size": 440.0, "mean_absolute_difference_in_changes_between_members_as_percent_of_their_mean_size": 72.7}, "HSE06, relaxed against r²SCAN": {"on_each_member's_sign": {"agree": 0, "disagree": 1, "too_close_to_tell": 1}, "on_each_pair's_order": {"agree": 1, "disagree": 0}, "mean_difference": 0.22, "mean_absolute_difference_as_percent_of_the_mean_size": 176.0, "mean_absolute_difference_in_changes_between_members_as_percent_of_their_mean_size": 18.2}}}, {"quantity": "the mean over cells of log10 of D, in cm²/s, at 300 °C", "methods_and_checks": ["Plane-wave PAW DFT, in periodic amorphous cells of about 72 metal atoms that a learned potential quenched and r²SCAN relaxed. r²SCAN found the structures, and the hybrids are single points there. DD-PBE0 has 1/ε∞ of exact exchange, and HISS is a double range-separated hybrid. \"HSE06, relaxed\" is no single point, but has each structure converged again in HSE06. The hybrids ran only at each cell's weightiest sites and saddles, of which there are mostly 10 to 25. The film wasn't annealed about the proton. At −1, H may be H⁻ on metal, or a hydroxyl beside two electrons that metals trap, which in In–Ga–Zn oxides is usually the lower. The methods share their cells, so they can agree on a difference that is only the cells' scatter, and the margin is only about one standard error of a difference. D is the diffusivity of one defect of charge +1 on a cell's network of hops, and the barrier is that of the lowest way across it. D at the edge is for the Fermi level at the conduction edge, if the proton freely becomes the cell's lowest hydride or, where that was searched, its lowest hydroxyl beside two trapped electrons, which are assumed not to move. It counts H's own three modes in each. A hydride can in fact hop, which may raise it by several decades where the (+1/−1) level is in the gap, while a lower form at −1 would lower it. For H⁺ in crystalline In₂O₃, HSE06's diffusivity at 450 °C was 6 times the measured one, within our bar of 30 times, but its activation energy was 44% (0.21 eV) too high, which misses our bar of 25%. In amorphous InGaZnO₄, HSE06's diffusivity (a geometric mean of eight cells) was off from four measured ones by a factor of 12 (from the logarithms' root mean square), within the bar of 30, being about 12 times too low at 100 °C and 19 times too high at 400. Its activation energy was 54% (0.44 eV) over the slope through those four, which misses the bar of 25%, and the other methods' were 46 to 68% over. The search was widened after the first comparison, in which HSE06 had a factor of 14 and 61%. The four are from one study, by way of a later paper's figure, of films rich in H whose ratio we took to be 1:1:1, and don't lie on one line: deuterium's slope up to 200 °C is 0.89 eV, and H's from 300 °C is 1.29. In crystalline ZnO, where we set no bar as measured slopes disagree, HSE06's diffusivity at 300 °C was about 85 times two measured ones, which traps may lower. Models of films' anneals and transistors' drift that were built on like calculations have missed their tests against measurements."], "members": [{"member": "In:Ga:Zn = 3:1:1, cooled at 10 K/ps", "note": "8 cells have it, and the standard error is about 0.3.", "r²SCAN": -12.3, "HSE06": -12.2, "DD-PBE0": -12.3, "HISS": -12.6, "HSE06, relaxed": -12.2}, {"member": "In:Ga:Zn = 3:2:1, cooled at 10 K/ps", "note": "8 cells have it, and the standard error is about 0.4.", "r²SCAN": -11.2, "HSE06": -11.6, "DD-PBE0": -11.7, "HISS": -12.6, "HSE06, relaxed": -11.6}], "agreement": {"margin": 0.55, "all methods": {"on_each_member's_sign": {"agree": 2, "disagree": 0}, "on_each_pair's_order": {"agree": 0, "disagree": 0, "too_close_to_tell": 1}}, "HSE06 against r²SCAN": {"on_each_member's_sign": {"agree": 2, "disagree": 0}, "on_each_pair's_order": {"agree": 1, "disagree": 0}, "mean_difference": -0.15, "mean_absolute_difference_as_percent_of_the_mean_size": 2.1, "mean_absolute_difference_in_changes_between_members_as_percent_of_their_mean_size": 45.5}, "DD-PBE0 against r²SCAN": {"on_each_member's_sign": {"agree": 2, "disagree": 0}, "on_each_pair's_order": {"agree": 1, "disagree": 0}, "mean_difference": -0.25, "mean_absolute_difference_as_percent_of_the_mean_size": 2.1, "mean_absolute_difference_in_changes_between_members_as_percent_of_their_mean_size": 45.5}, "HISS against r²SCAN": {"on_each_member's_sign": {"agree": 2, "disagree": 0}, "on_each_pair's_order": {"agree": 0, "disagree": 0, "too_close_to_tell": 1}, "mean_difference": -0.85, "mean_absolute_difference_as_percent_of_the_mean_size": 7.2, "mean_absolute_difference_in_changes_between_members_as_percent_of_their_mean_size": 100.0}, "HSE06, relaxed against r²SCAN": {"on_each_member's_sign": {"agree": 2, "disagree": 0}, "on_each_pair's_order": {"agree": 1, "disagree": 0}, "mean_difference": -0.15, "mean_absolute_difference_as_percent_of_the_mean_size": 2.1, "mean_absolute_difference_in_changes_between_members_as_percent_of_their_mean_size": 45.5}}}, {"quantity": "the mean over cells of log10 of D at the edge, in cm²/s, at 300 °C", "methods_and_checks": ["Plane-wave PAW DFT, in periodic amorphous cells of about 72 metal atoms that a learned potential quenched and r²SCAN relaxed. r²SCAN found the structures, and the hybrids are single points there. DD-PBE0 has 1/ε∞ of exact exchange, and HISS is a double range-separated hybrid. \"HSE06, relaxed\" is no single point, but has each structure converged again in HSE06. The hybrids ran only at each cell's weightiest sites and saddles, of which there are mostly 10 to 25. The film wasn't annealed about the proton. At −1, H may be H⁻ on metal, or a hydroxyl beside two electrons that metals trap, which in In–Ga–Zn oxides is usually the lower. The methods share their cells, so they can agree on a difference that is only the cells' scatter, and the margin is only about one standard error of a difference. D is the diffusivity of one defect of charge +1 on a cell's network of hops, and the barrier is that of the lowest way across it. D at the edge is for the Fermi level at the conduction edge, if the proton freely becomes the cell's lowest hydride or, where that was searched, its lowest hydroxyl beside two trapped electrons, which are assumed not to move. It counts H's own three modes in each. A hydride can in fact hop, which may raise it by several decades where the (+1/−1) level is in the gap, while a lower form at −1 would lower it. For H⁺ in crystalline In₂O₃, HSE06's diffusivity at 450 °C was 6 times the measured one, within our bar of 30 times, but its activation energy was 44% (0.21 eV) too high, which misses our bar of 25%. In amorphous InGaZnO₄, HSE06's diffusivity (a geometric mean of eight cells) was off from four measured ones by a factor of 12 (from the logarithms' root mean square), within the bar of 30, being about 12 times too low at 100 °C and 19 times too high at 400. Its activation energy was 54% (0.44 eV) over the slope through those four, which misses the bar of 25%, and the other methods' were 46 to 68% over. The search was widened after the first comparison, in which HSE06 had a factor of 14 and 61%. The four are from one study, by way of a later paper's figure, of films rich in H whose ratio we took to be 1:1:1, and don't lie on one line: deuterium's slope up to 200 °C is 0.89 eV, and H's from 300 °C is 1.29. In crystalline ZnO, where we set no bar as measured slopes disagree, HSE06's diffusivity at 300 °C was about 85 times two measured ones, which traps may lower. Models of films' anneals and transistors' drift that were built on like calculations have missed their tests against measurements."], "members": [{"member": "In:Ga:Zn = 3:1:1, cooled at 10 K/ps", "note": "8 cells have it, and the standard error is about 0.3.", "r²SCAN": -12.3, "HSE06": -12.2, "DD-PBE0": -12.3, "HISS": -12.6, "HSE06, relaxed": -12.2}, {"member": "In:Ga:Zn = 3:2:1, cooled at 10 K/ps", "note": "8 cells have it, and the standard error is about 0.4.", "r²SCAN": -11.2, "HSE06": -11.6, "DD-PBE0": -11.7, "HISS": -12.6, "HSE06, relaxed": -11.6}], "agreement": {"margin": 0.55, "all methods": {"on_each_member's_sign": {"agree": 2, "disagree": 0}, "on_each_pair's_order": {"agree": 0, "disagree": 0, "too_close_to_tell": 1}}, "HSE06 against r²SCAN": {"on_each_member's_sign": {"agree": 2, "disagree": 0}, "on_each_pair's_order": {"agree": 1, "disagree": 0}, "mean_difference": -0.15, "mean_absolute_difference_as_percent_of_the_mean_size": 2.1, "mean_absolute_difference_in_changes_between_members_as_percent_of_their_mean_size": 45.5}, "DD-PBE0 against r²SCAN": {"on_each_member's_sign": {"agree": 2, "disagree": 0}, "on_each_pair's_order": {"agree": 1, "disagree": 0}, "mean_difference": -0.25, "mean_absolute_difference_as_percent_of_the_mean_size": 2.1, "mean_absolute_difference_in_changes_between_members_as_percent_of_their_mean_size": 45.5}, "HISS against r²SCAN": {"on_each_member's_sign": {"agree": 2, "disagree": 0}, "on_each_pair's_order": {"agree": 0, "disagree": 0, "too_close_to_tell": 1}, "mean_difference": -0.85, "mean_absolute_difference_as_percent_of_the_mean_size": 7.2, "mean_absolute_difference_in_changes_between_members_as_percent_of_their_mean_size": 100.0}, "HSE06, relaxed against r²SCAN": {"on_each_member's_sign": {"agree": 2, "disagree": 0}, "on_each_pair's_order": {"agree": 1, "disagree": 0}, "mean_difference": -0.15, "mean_absolute_difference_as_percent_of_the_mean_size": 2.1, "mean_absolute_difference_in_changes_between_members_as_percent_of_their_mean_size": 45.5}}}]}